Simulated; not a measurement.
{"formula": "Bi3CuS5", "space_group": "C2/m", "property": "Seebeck coefficient against doping and temperature", "of": {"carriers": "electrons"}, "method": {"name": "Boltzmann equation at a constant relaxation time, on r²SCAN's bands with spin–orbit coupling", "program": "The DFT code and BoltzTraP2 26.3.1", "known_error": "In our tests on six undoped semimetals at 300 K, it had the wrong sign in four, and missed the measured coefficients by 9 to 177 μV/K. In later tests with the DFT code on ScAs and WSi₂, whose bands overlap by over 1 eV, it had the right signs, and missed their small coefficients by up to 7 μV/K. In our tests on 18 doped crystals with gaps under 1 eV in r²SCAN, it missed 76 measured coefficients by 24 μV/K in the median, and nine in ten by under 100. Our checks add no k-points between the lines that a note describes, so a value can occasionally be off by several times what they show, above all where many bands cross near an edge, as in a supercell."}, "notes": ["The undoped values hang on the gap, and the coefficient above all on the assumption that electrons and holes have the same relaxation time.", "Each mass is that of one parabolic band with as many electrons and the same conductivity or Seebeck coefficient. Those are of the electrons alone, and count the undoped crystal's own among them.", "The values without an axis are for grains of all orientations side by side. In so low a symmetry the axes are the conductivity's principal ones, which are found anew at each doping and temperature.", "While one sign of carrier conducts, the coefficient depends on how the relaxation time changes with energy, and not on its length. The second set of values has scattering in proportion to the density of states, which in doped crystals missed measurements by more, nearly always falling short, and sometimes had the wrong sign.", "Doping only moves the Fermi level in the static crystal's bands, which is crude at 10²¹ per cm³. Phonon drag and polarons are left out, and whether the crystal can be so doped or so heated isn't calculated.", "The remaining notes are on the crystal's structure and ground state.", "The ground state's two gaps alone don't show whether spin–orbit coupling has inverted the bands.", "r²SCAN puts Cu's and Ag's filled d levels too high, so such a compound's gap is typically 0.6 to 1.1 eV too narrow, and can close.", "With spin–orbit coupling a gap in r²SCAN is usually too narrow, unless the bands are inverted, so it needn't be nearer the real one than the gap without."], "caution": "Some of these results are doubtful; see the notes after them.", "values": {"net_doping_per_cm3": [1e+18, 1e+19, 1e+20, 1e+21], "seebeck_coefficient_microvolt_per_K": {"300 K": [-77, -170, -86, -20], "600 K": [-13, -38, -118, -44], "900 K": [-4, -12, -77, -65]}, "seebeck_coefficient_with_scattering_by_density_of_states_microvolt_per_K": {"300 K": [-168, -119, -50, 3], "600 K": [-114, -114, -85, 7], "900 K": [-94, -94, -87, 2]}, "seebeck_coefficient_by_axis_microvolt_per_K": {"best conducting": {"300 K": [-123, -187, -93, -17], "600 K": [-66, -86, -126, -36], "900 K": [-50, -57, -99, -55]}, "second": {"300 K": [49, -137, -87, -23], "600 K": [110, 78, -99, -52], "900 K": [97, 87, -13, -74]}, "third": {"300 K": [-135, -147, -23, -35], "600 K": [-82, -89, -91, -71], "900 K": [-90, -94, -121, -100]}}, "conductivity_over_relaxation_time_1e18_per_ohm_m_s": {"300 K": [0.39, 0.72, 4.5, 24], "600 K": [2.3, 2.3, 4.5, 23], "900 K": [5.0, 5.0, 5.9, 22]}, "conductivity_over_relaxation_time_by_axis_1e18_per_ohm_m_s": {"best conducting": {"300 K": [0.7, 1.4, 9.5, 44], "600 K": [4.2, 4.4, 9.3, 43], "900 K": [9.1, 9.2, 12, 42]}, "second": {"300 K": [0.32, 0.49, 3.0, 21], "600 K": [2.1, 2.1, 3.1, 20], "900 K": [4.9, 4.9, 4.9, 19]}, "third": {"300 K": [0.15, 0.29, 1.1, 6.4], "600 K": [0.52, 0.55, 0.96, 6.5], "900 K": [0.89, 0.91, 1.2, 6.4]}}, "undoped_seebeck_coefficient_microvolt_per_K": {"300 K": -49, "600 K": -10, "900 K": -3}, "undoped_seebeck_coefficient_with_scattering_by_density_of_states_microvolt_per_K": {"300 K": -172, "600 K": -115, "900 K": -94}, "undoped_seebeck_coefficient_by_axis_microvolt_per_K": {"best conducting": {"300 K": -99, "600 K": -63, "900 K": -49}, "second": {"300 K": 88, "600 K": 113, "900 K": 98}, "third": {"300 K": -126, "600 K": -82, "900 K": -89}}, "undoped_conductivity_over_relaxation_time_1e18_per_ohm_m_s": {"300 K": 0.37, "600 K": 2.3, "900 K": 5.0}, "undoped_conductivity_over_relaxation_time_by_axis_1e18_per_ohm_m_s": {"best conducting": {"300 K": 0.66, "600 K": 4.2, "900 K": 9.1}, "second": {"300 K": 0.32, "600 K": 2.1, "900 K": 4.9}, "third": {"300 K": 0.14, "600 K": 0.52, "900 K": 0.89}}, "undoped_carriers_of_each_sign_per_cm3": {"300 K": 4e+18, "600 K": 3.2e+19, "900 K": 8.4e+19}, "fermi_level_above_the_conduction_band_bottom_eV": {"300 K": [-0.01, 0.02, 0.12, 0.44], "600 K": [0.02, 0.02, 0.1, 0.43], "900 K": [0.04, 0.05, 0.1, 0.41]}, "conductivity_mass_in_electron_masses": {"300 K": [0.44, 0.46, 0.63, 1.2], "600 K": [0.62, 0.62, 0.7, 1.2], "900 K": [0.76, 0.76, 0.8, 1.3]}, "seebeck_mass_in_electron_masses": {"300 K": [0.49, 0.51, 0.65, 0.67], "600 K": [0.61, 0.61, 0.62, 0.73], "900 K": [0.63, 0.63, 0.64, 0.74]}, "highest_power_factor_over_relaxation_time_1e10_W_per_m_K2_s": {"300 K": 3.7, "600 K": 6.9, "900 K": 10}, "doping_at_that_power_factor_per_cm3": {"300 K": 5e+19, "600 K": 2e+20, "900 K": 5e+20}, "seebeck_coefficient_at_that_power_factor_microvolt_per_K": {"300 K": -116, "600 K": -104, "900 K": -88}, "with_a_coefficient_of_at_least_100_microvolt_per_K": {"highest_power_factor_over_relaxation_time_1e10_W_per_m_K2_s": {"900 K": 8.9}, "doping_at_that_power_factor_per_cm3": {"900 K": 3e+20}, "seebeck_coefficient_at_that_power_factor_microvolt_per_K": {"900 K": -100}}, "gap_of_these_bands_eV": 0.09}, "structure": {"cell": {"a": 13.255, "b": 4.031, "c": 16.4, "beta": 94.68}, "sites": [["Bi", "4i", 0.0362, 0, 0.2781], ["Bi", "4i", 0.2264, 0, 0.6051], ["Bi", "4i", 0.2857, 0, 0.1041], ["Cu", "2a", 0, 0, 0], ["Cu", "2d", 0, 0.5, 0.5], ["S", "4i", 0.0623, 0, 0.8754], ["S", "4i", 0.1475, 0, 0.4395], ["S", "4i", 0.3327, 0, 0.7567], ["S", "4i", 0.3505, 0, 0.9608], ["S", "4i", 0.4281, 0, 0.3719]], "relaxed_in": "r²SCAN", "starting_structure": "a guess, made by putting other elements into another crystal's structure, and relaxing or resizing it with learned potentials"}, "ground_state": {"method": "r²SCAN", "program": "dft", "energy_above_hull_meV_per_atom": 40, "magnetic_order": "none"}, "notes_on_the_results": {"notes": ["The undoped crystal's own electrons and holes change the coefficient by 10 μV/K or more up to 10¹⁹ per cm³ at 300 K, up to 10²⁰ at 600 K and up to 10²⁰ at 900 K, and the second set's often at heavier doping and lower temperature too. Those values hang on the gap, and on giving electrons and holes the same relaxation time. r²SCAN usually makes a gap too narrow. HSE06 gives these bands a gap of 0.38 eV.", "The bands have a gap of 0.09 eV, against a gap of 0.29 eV without spin–orbit coupling. A narrow gap or an overlap can change much with the method, and these results with it.", "The sums count the calculated bands' states within 1.2 eV of the band edges, with BoltzTraP2's limit on the Fermi function's argument (fd._FD_XMAX) set to 60. For the second set, our script finds the mean squared velocity at each energy in bins of 0.005 meV, on up to eight randomly shifted k-meshes.", "BoltzTraP2 interpolated the bands from 1,332 k-points that symmetry leaves distinct, and misses further points near the edges by about 1 meV. The crystal's lattice planes lie up to 16.3 Å apart, so each k-point near a band edge was put on a line of 16 across the zone, at right angles to those planes. As a check, the sums were repeated with lines of half as many, and with a Fourier series that is smoother from one line to the next, and on a coarser mesh of the interpolated bands, each time with other random shifts. That changes the given tables of Seebeck coefficients and conductivities by 3% or less, with a coefficient's size taken as at least 86 μV/K and at most 500.", "The highest power factor is sought among the dopings of 10¹⁷ to 10²¹ per cm³ that give the coefficient the carriers' own sign, and leave the Fermi level within 0.5 eV of the gap. At 900 K its coefficient is under 100 μV/K in size, so the carriers' own conduction of heat would leave a poor thermoelectric."]}, "run_times": {"this_property": ["r²SCAN+SOC single point with band energies, 4 runs (18 atoms, 48 k-points): from 39 s (bands at 32 k-points) to 1.8 min (bands at 130 k-points) on 16 vCPUs, summing to 5.2 min.", "r²SCAN+SOC single point with band energies, 5 runs (18 atoms, 48 k-points): from 1.7 min to 15 min (both of those: bands at 182 k-points) on 16 vCPUs (Intel Xeon), summing to 32 min.", "BoltzTraP2, band interpolation and Boltzmann transport, 4 runs (18 atoms, 12 bands): from 12 s (676 irreducible k-points) to 46 s (1,332 irreducible k-points) on 4 vCPUs (AMD EPYC), summing to 2.1 min.", "Together these used 10 vCPU-hours."]}}